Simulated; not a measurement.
{"formula": "BiCdS2Br", "space_group": "C2/m", "property": "Bader charges", "method": {"name": "r²SCAN, with Bader's analysis of the density", "program": "our DFT code", "known_error": "In our tests on over 100 crystals, our DFT code's and VASP's mean charges of an element differed by 0.01 e in the median, and by about 0.3 e at most, in perchlorates, where our DFT code's match a calculation with all the electrons."}, "notes": ["Sites are numbered by element in the order of the structure's list, and are given only where an element's atoms differ by 0.05 e or more.", "A Bader charge is not an oxidation state: in a salt it's usually smaller, and in an alloy it also counts how the atoms share the space.", "Our own script averages the atoms' charges, and gives any maximum of the density on a bond between two like atoms of a non-metal or metalloid to those atoms.", "The values leave out spin–orbit coupling.", "The remaining notes are on the crystal's structure and ground state.", "Without spin–orbit coupling, the gap in r²SCAN of a compound of Pb, Bi or Po can be far wider than the real one, as it is in PbTe and Bi₂Te₃.", "With spin–orbit coupling a gap in r²SCAN is usually too narrow, so it needn't be nearer the real one than the gap without."], "structure": {"cell": {"a": 13.073, "b": 4.03, "c": 9.656, "beta": 91.58}, "sites": [["Bi", "4i", 0.283, 0, 0.1941], ["Cd", "2a", 0, 0, 0], ["Cd", "2c", 0, 0, 0.5], ["S", "4i", 0.0812, 0, 0.7564], ["S", "4i", 0.3563, 0, 0.9464], ["Br", "4i", 0.3625, 0, 0.57]], "relaxed_in": "r²SCAN", "starting_structure": "a measured one from the Crystallography Open Database"}, "values": {"mean_charges_e": {"Bi": 1.37, "Cd": 1.05, "S": -0.9, "Br": -0.62}, "charges_of_unlike_sites_e": {"Cd1": 1.02, "Cd2": 1.07, "S1": -0.88, "S2": -0.93}, "mean_basin_volumes_Å3": {"Bi": 23.4, "Cd": 17.0, "S": 26.6, "Br": 33.5}}, "ground_state": {"method": "r²SCAN", "program": "our DFT code", "energy_above_hull_meV_per_atom": 0, "magnetic_order": "none"}, "run_times": {"this_property": ["Our DFT code, r²SCAN single point with Bader charges (10 atoms, 162 k-points): 17 s on 4 vCPUs (AMD EPYC)."]}}